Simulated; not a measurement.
{"formula": "CaZn5", "space_group": "P6/mmm", "property": "thermal expansion", "method": {"name": "the quasi-harmonic approximation to first order (Grüneisen's relation), by finite displacements in r²SCAN", "program": "The DFT code for the forces and stresses, with our own scripts for the phonons and their sums", "known_error": "In our test of r²SCAN on 24 metals, mostly elements, the mean coefficient near 300 K was typically 10% from the measured one, and nine in ten were within 27%, while along an axis r²SCAN and PBEsol differed by up to 7 × 10⁻⁶/K in seven metals, and by 17 in a layered one."}, "notes": ["The phonons are frozen waves at 2 special wavevectors, in supercells of up to 24 atoms, with the crystal pulled and pushed by up to 0.8%.", "The modes and the stiffness are kept as at 0 K, so above 300 K a real crystal's coefficient usually rises further than these do.", "The full quasi-harmonic approximation, which lets the crystal soften as it swells, is no surer than the first order. Here the full approximation takes each frequency as a straight line in the strain. In our test on seven cubic crystals, a fifth to a third of its rise over the first-order value came from that simplification.", "In our test, a finer set of wavevectors typically moved the Grüneisen parameter of a group of modes by under 0.1, but by up to 0.4, and its mean frequency by up to 6%.", "The listed modes are at the volume of 0 K, and their Grüneisen parameters are for pressure from all sides. A single mode's is less sure than a group's, above all at a low frequency.", "In a metal the axes are much less sure than their mean.", "Left out are defects, melting and other changes of phase, and any anharmonicity beyond the modes' shift with strain.", "In our test the first-order coefficient in plain r²SCAN was 15% too low for Ti, and 11% for Cu.", "A mean coefficient is over the directions, and at one temperature unless a range is named. The bulk moduli are Reuss's bound. Those at 0 and 300 K are the static lattice's at those temperatures' volumes, so they have only the softening that comes from swelling. The modes are grouped by frequency, and their Grüneisen parameters are weighted by heat capacity. Those, the thermal pressures and any compliances are at the volume of 0 K with zero-point motion, and the mean coefficient is the thermal pressure over three times the modulus there.", "Wavevectors q are in the reciprocal axes of the conventional cell."], "caution": "Some of these results are doubtful; see the notes after them.", "structure": {"cell": {"a": 5.317, "c": 4.169}, "sites": [["Ca", "1a", 0, 0, 0], ["Zn", "2c", "1/3", "2/3", 0], ["Zn", "3g", 0.5, 0, 0.5]], "relaxed_in": "r²SCAN", "starting_structure": "a calculated one from the Materials Project"}, "values": {"mean_linear_expansion_at_300_K_1e-6_per_K": 21, "expansion_by_axis_at_300_K_1e-6_per_K": {"a": 24, "b": 24, "c": 16.0}, "thermal_pressure_by_axis_at_300_K_MPa_per_K": {"a": 4.4, "b": 4.4, "c": 4.4}, "compliances_at_0_K_per_TPa": {"S11 + S12": 6.78, "S13": -1.4, "S33": 6.38}, "mean_linear_expansion_by_temperature_1e-6_per_K": {"100 K": 15.9, "200 K": 20, "300 K": 21, "400 K": 22, "500 K": 22, "700 K": 22, "1000 K": null, "1300 K": null}, "mean_linear_expansion_from_300_to_1000_K_1e-6_per_K": null, "fully_quasi_harmonic_expansion_at_300_K_1e-6_per_K": 24, "electrons_part_of_expansion_1e-6_per_K": 0.1, "mean_gruneisen_parameter_at_300_K": 1.89, "mean_frequency_by_third_of_the_modes_cm-1": {"lowest": 81, "middle": 131, "highest": 196}, "gruneisen_parameter_by_third_of_the_modes": {"lowest": 1.8, "middle": 2.0, "highest": 1.9}, "part_of_mean_expansion_by_third_of_the_modes_1e-6_per_K": {"lowest": 6.9, "middle": 7.4, "highest": 6.8}, "thermal_pressure_at_300_K_MPa_per_K": 4.4, "zero_point_swelling_percent_of_volume": 0.64, "volume_at_300_K_Å3_per_atom": 17.36, "density_at_300_K_g_per_cm3": 5.85, "static_bulk_modulus_GPa": 72, "bulk_modulus_at_0_K_GPa": 70, "bulk_modulus_at_300_K_GPa": 66, "heat_capacity_at_constant_pressure_at_300_K_J_per_K_mol_atoms": 25.1, "specific_heat_at_300_K_J_per_g_K": 0.41, "electrons_part_of_heat_capacity_J_per_K_mol_atoms": 0.2, "calculated_wavevectors": [{"at": "q = (0, 0, 1/4)", "percent_of_zone": 25.0, "modes_as_cm-1_and_gruneisen_parameter": [[50, 1.8], [50, 1.8], [86, 0.6], [95, 2.2], [95, 2.2], [95, 1.7], [101, 1.6], [101, 1.6], [121, 1.6], [150, 2.1], [153, 2.2], [153, 2.2], [167, 1.9], [167, 1.9], [204, 1.9], [204, 1.9], [214, 1.87], [238, 2.08]]}, {"at": "q = (1/2, 0, 1/4)", "percent_of_zone": 75.0, "modes_as_cm-1_and_gruneisen_parameter": [[62, 2.3], [73, 1.2], [85, 2.0], [85, 1.8], [92, 2.2], [93, 1.6], [104, 2.0], [121, 1.9], [126, 1.8], [141, 2.0], [144, 2.1], [155, 2.2], [155, 1.8], [173, 2.06], [191, 1.81], [214, 1.86], [214, 1.86], [221, 1.96]]}]}, "ground_state": {"method": "r²SCAN", "program": "dft", "energy_above_hull_meV_per_atom": 0, "magnetic_order": "none"}, "notes_on_the_results": {"notes": ["The wavevectors were chosen by the learned potentials PET-OMAD and PET-MAD, which give 23.1 and 22.9 × 10⁻⁶/K for the mean coefficient at 300 K, on structures that the potentials relaxed and DFT didn't. In our tests such a set typically missed a denser one's mean coefficient by 1%, and one time in ten by 4%, and an axis by three times as much.", "By 1000 K its length along an axis has changed by over 1.7%, beyond which this first-order theory isn't trusted. At face value, and if the crystal stays solid, its mean coefficients in 10⁻⁶/K are 22.1 at 1000 K, 22.1 at 1300 K and an average of 21.8 from 300 to 1000 K, none of which is counted as a result.", "No mode at these wavevectors has a negative Grüneisen parameter.", "In DFT the crystal has no imaginary mode at the wavevectors that were calculated for these numbers, near the volume that zero-point motion gives it. The electrons are smeared by 0.25 eV, which can hide an instability that comes from states near the Fermi level. The crystal is stable throughout the zone in the learned potentials PET-OMAD, PET-MAD and PET-OMat, on structures that the potentials relaxed and DFT didn't.", "A separate calculation of its harmonic spectrum, by frozen waves, found no imaginary mode at its own wavevectors."]}, "run_times": {"this_property": ["The learned potential PET-OMAD, relaxation, and quasi-harmonic phonons in supercells (6-atom unit cell): 62 s on 4 vCPUs (AMD EPYC).", "The learned potential PET-MAD, relaxation, and quasi-harmonic phonons in supercells (6-atom unit cell): 78 s on 4 vCPUs (AMD EPYC).", "The learned potential PET-OMat, relaxation, and quasi-harmonic phonons in supercells (6-atom unit cell): 64 s on 4 vCPUs (AMD EPYC).", "r²SCAN single point, 10 runs (6 atoms, 1,200 k-points): 11 to 15 s each on 4 vCPUs (AMD EPYC), summing to 2.2 min.", "r²SCAN single point, 20 runs (24 atoms): from 21 s (84 k-points) to 39 s (80 k-points) on 16 vCPUs (AMD EPYC), summing to 9.2 min.", "Together these used 2.8 vCPU-hours."]}}